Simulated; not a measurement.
{"material": "ZrCu₅ on In₂AsP(001)", "family": "metallic compounds on III–V and II–VI semiconductors", "design": {"semiconductor": "In2AsP", "face": "(001)", "contact": "ZrCu5"}, "name": "ZrCu₅ on In₂AsP(001)", "semiconductor": "In2AsP", "semiconductor_face": "(001)", "contact": "ZrCu5", "contact_structure": "relaxed from COD 1524372", "contact_space_group": "F-43m", "spin": "none, so any magnetic order is left out", "terminating_element": null, "segregated_element": null, "method": "Periodic cells of alternating semiconductor and contact, each with two interfaces and its own orientation of the contact, which takes the strain. The learned potential PET-MAD chose each cell's endings and arrangement. Our DFT code then relaxed all but the semiconductor's middle in r²SCAN (PAW, 480 eV). A barrier joins r²SCAN's Fermi level to the bulk's HSE06 band edges through the electrostatic potential in that middle, with spin–orbit coupling in the valence edge. It and the interface energy are means of the cell's two interfaces. The interface energy is against the bulk semiconductor and the strained contact, whose strain energy is the learned potential's, at the chemical potentials given, and against the pure element for any added atoms. A relaxation has settled once its forces are under 0.12 eV/Å and the next step promises under 0.03 eV, or once they are under 0.35 eV/Å and two steps have gained under 0.03 eV.", "check_against_measurements": {"summary": "This method failed its comparison with measurements on such contacts. Against 47 published barriers of cleanly laid contacts on III–V crystals, nearly all pure metals and two on an antimony-covered face, it was 0.30 eV off (root mean square), and 0.19 eV too low on average. The difference between two contacts on one crystal was 0.22 eV off, which is worse than the 0.17 eV of predicting none, though the difference between two semiconductors under one metal did beat that. These compounds, the ordered alloys and interface energies are unchecked. So these values are this method's, and aren't known to be a real contact's.", "properties": {}}, "notes": ["arsenic's chemical potential is against its layers as r²SCAN relaxed them, which lie much further apart than in grey arsenic", "every interface is clean and at 0 K; the search lets the outer 3 to 4 Å of each crystal mix, which for a reactive metal can take up most or all of the contact, as that may be only 11 Å thick", "the search is short and can miss the lowest arrangement, and the barriers have no image lowering or band bending", "the k-mesh is shifted to leave out the zone's centre, so states at a band's very edge aren't sampled; a negative barrier means that the Fermi level lies in the band, and its size is rough", "VASP supplied the band edges' small steps from the k-mesh to the true extrema, and the spin–orbit shift", "In₂AsP is an ordered crystal, which stands for the alloy with equal parts"], "caution": "Some of these results are doubtful; see the notes after them.", "electron_barrier_eV": -0.14, "hole_barrier_eV": 0.89, "hse06_band_gap_eV": 0.75, "interface_energy_J_per_m2": 0.36, "values_are": "means over the cells", "cells_without_a_result": 0, "barrier_standard_error_eV": 0.07, "barrier_standard_error_is": "from the 0.14 eV by which such a contact's cells usually scatter", "chemical_potentials_against_the_elements_eV": {"In": -0.25, "As": -0.5, "P": -0.5, "Zr": -0.41, "Cu": -0.08}, "cells": [{"contact_face": "(100)", "contact_strains_percent": [-1.6, -1.6], "area_angstrom2": 90.2, "formula": "As25Cu79In40P20Zr23", "electron_barrier_eV": -0.23, "hole_barrier_eV": 0.98, "interface_energy_J_per_m2": 0.39, "rough_electron_barriers_at_the_semiconductors_upper_and_lower_faces_from_the_field_in_its_middle_eV": [-0.3, -0.16], "k_mesh": [4, 4, 1], "largest_force_eV_per_angstrom": 0.073, "relaxation_settled": true, "thickest_mixed_layer_angstrom": 2.8, "contact_atoms": 102, "contact_atoms_over_3.6_angstrom_from_the_semiconductors": 63, "structure_from_the_learned_potential": {"lattice_angstrom": [[-8.495, 4.248, 0.0], [-4.247, -8.496, 0.0], [-5.435, -0.578, 40.44]], "species": ["Cu", "Cu", "Cu", "Cu", "Cu", "Cu", "Cu", "Cu", "Cu", "Cu", "Cu", "Cu", "Cu", "Cu", "Cu", "Cu", "Cu", "Cu", "As", "Cu", "Zr", "Zr", "Zr", "Zr", "As", "Cu", "As", "As", "As", "Zr", "Zr", "In", "In", "In", "In", "In", "P", "P", "P", "P", "P", "In", "In", "In", "In", "In", "As", "As", "As", "As", "As", "In", "In", "In", "In", "In", "P", "P", "P", "P", "P", "In", "In", "In", "In", "In", "As", "As", "As", "As", "As", "In", "In", "In", "In", "In", "P", "P", "P", "P", "P", "In", "In", "In", "In", "In", "As", "As", "As", "As", "As", "In", "In", "In", "In", "In", "P", "P", "P", "P", "P", "In", "In", "In", "In", "In", "Zr", "As", "As", "As", "As", "Zr", "Zr", "Zr", "Zr", "Cu", "Cu", "Cu", "Cu", "Cu", "As", "Cu", "Cu", "Cu", "Cu", "Cu", "Cu", "Cu", "Cu", "Cu", "Cu", "Cu", "Cu", "Cu", "Cu", "Zr", "Zr", "Zr", "Zr", "Cu", "Cu", "Cu", "Cu", "Cu", "Cu", "Cu", "Cu", "Cu", "Cu", "Cu", "Cu", "Cu", "Cu", "Cu", "Cu", "Cu", "Cu", "Cu", "Cu", "Zr", "Zr", "Zr", "Zr", "Cu", "Cu", "Cu", "Cu", "Cu", "Cu", "Cu", "Cu", "Cu", "Cu", "Cu", "Cu", "Cu", "Cu", "Cu", "Cu", "Cu", "Cu", "Cu", "Cu", "Zr", "Zr", "Zr", "Zr"], "cartesian_positions_angstrom": [[-2.915, 0.091, -16.088], [-9.34, -2.015, -16.114], [-7.138, 2.169, -16.068], [-3.992, -1.981, -16.068], [-5.046, -4.144, -16.093], [-10.38, -4.126, -15.974], [-6.028, -6.32, -15.994], [-8.123, 0.072, -15.94], [-3.323, -5.987, -15.602], [-1.385, -2.18, -15.474], [-5.554, 0.047, -15.346], [-7.753, -4.222, -15.265], [-7.749, -6.677, -14.368], [-3.384, -3.501, -14.398], [-5.634, -2.522, -14.356], [-9.822, -0.381, -14.335], [-7.82, -1.771, -14.31], [-5.672, 2.732, -14.263], [-4.204, -7.552, -14.163], [-8.167, 2.835, -13.946], [-5.393, -5.233, -13.499], [-2.157, -0.249, -13.413], [-10.162, -2.846, -13.316], [-7.24, 0.496, -13.022], [-4.665, 0.193, -12.886], [-1.544, -2.751, -12.858], [-7.135, -3.267, -12.49], [-2.909, -4.72, -12.271], [-6.704, 3.297, -12.111], [-8.335, -5.704, -11.91], [-4.32, -2.44, -11.922], [-5.849, -6.963, -10.837], [-1.74, -1.411, -10.594], [-10.551, -2.405, -10.396], [-6.712, -1.417, -10.349], [-6.516, 1.507, -10.087], [-4.26, -2.1, -9.28], [-8.347, -6.392, -9.253], [-4.175, -6.388, -8.987], [-8.554, -2.126, -8.822], [-8.576, 2.181, -8.799], [-8.479, -4.358, -7.553], [-8.534, 0.009, -7.442], [-4.248, -4.196, -7.618], [-4.214, -0.017, -7.635], [0.011, 0.09, -7.461], [-10.618, -4.248, -6.001], [-10.618, 0.0, -6.001], [-6.371, -4.248, -6.001], [-6.371, 0.0, -6.001], [-2.124, 0.0, -6.001], [-6.371, 2.124, -4.453], [-10.618, -2.124, -4.453], [-6.371, -6.372, -4.453], [-6.371, -2.124, -4.453], [-2.124, -2.124, -4.453], [-8.495, -6.372, -3.0], [-8.495, -2.124, -3.0], [-4.247, -6.372, -3.0], [-4.247, -2.124, -3.0], [-8.495, 2.124, -3.0], [-8.495, -4.248, -1.547], [-8.495, 0.0, -1.547], [-4.247, -4.248, -1.547], [-4.247, 0.0, -1.547], [0.0, 0.0, -1.547], [-10.618, -4.248, 0.0], [-10.618, 0.0, 0.0], [-6.371, -4.248, 0.0], [-6.371, 0.0, 0.0], [-2.124, 0.0, 0.0], [-6.371, 2.124, 1.548], [-10.618, -2.124, 1.548], [-6.371, -6.372, 1.548], [-6.371, -2.124, 1.548], [-2.124, -2.124, 1.548], [-8.495, -6.372, 3.001], [-8.495, -2.124, 3.001], [-4.247, -6.372, 3.001], [-4.247, -2.124, 3.001], [-8.495, 2.124, 3.001], [-8.495, -4.248, 4.454], [-8.495, 0.0, 4.454], [-4.247, -4.248, 4.454], [-4.247, 0.0, 4.454], [0.0, 0.0, 4.454], [-10.618, -4.248, 6.001], [-10.618, 0.0, 6.001], [-6.371, -4.248, 6.001], [-6.371, 0.0, 6.001], [-2.124, 0.0, 6.001], [-6.524, 2.124, 7.536], [-10.62, -2.161, 7.558], [-6.312, -6.34, 7.565], [-6.294, -2.122, 7.469], [-2.049, -2.113, 7.525], [-4.358, 2.149, 8.86], [-4.218, -2.15, 9.019], [-4.197, -6.495, 9.088], [-8.332, -2.154, 9.052], [-8.559, 2.225, 9.164], [-3.615, 0.137, 10.226], [-9.166, 0.008, 10.313], [-8.773, -4.337, 10.371], [-3.56, -4.527, 10.615], [-0.619, 0.067, 10.793], [-5.988, -2.411, 10.933], [-6.854, -0.06, 11.855], [-6.605, -4.904, 11.882], [-10.519, -3.815, 12.441], [-3.996, -1.169, 12.661], [-8.858, -1.693, 13.036], [-2.592, 1.185, 13.034], [-7.413, 2.252, 13.112], [-4.458, -3.763, 13.342], [-8.907, -5.458, 13.499], [-1.634, -1.404, 13.515], [-4.311, -7.992, 13.598], [-5.244, 0.672, 13.778], [-6.207, -1.514, 13.866], [-10.048, 0.526, 13.855], [-3.073, -6.03, 13.941], [-7.18, -3.844, 13.95], [-9.923, -3.658, 14.978], [-5.58, -5.79, 15.034], [-3.702, -1.441, 15.092], [-7.765, 0.386, 15.109], [-1.53, 0.08, 15.509], [-5.8, 2.177, 15.543], [-7.794, -2.157, 15.627], [-9.914, -1.112, 15.657], [-3.628, 1.184, 15.607], [-7.9, 3.237, 15.605], [-5.634, -3.15, 15.704], [-3.497, -4.265, 15.762], [-1.445, -2.578, 16.499], [-5.714, -0.466, 16.623], [-3.603, -6.936, 16.548], [-7.83, -4.785, 16.528], [-4.088, -2.628, 17.434], [-8.358, -0.542, 17.432], [-6.236, -6.89, 17.374], [-10.484, -4.786, 17.373], [-5.151, -4.738, 17.443], [-9.401, -2.637, 17.417], [-3.035, -0.459, 17.386], [-7.311, 1.644, 17.395], [-0.4, -0.516, 18.285], [-4.639, 1.634, 18.289], [-2.493, -4.756, 18.24], [-6.755, -2.646, 18.261], [-4.632, -6.379, 19.135], [-8.877, -4.239, 19.129], [-2.485, -2.08, 19.138], [-6.756, 0.029, 19.162], [-11.026, -3.178, 19.131], [-6.773, -5.295, 19.132], [-8.903, 1.097, 19.139], [-4.642, -1.02, 19.152], [-8.884, -1.567, 20.02], [-4.617, -3.69, 20.012], [-6.775, 2.677, 20.016], [-2.518, 0.549, 20.015], [-3.051, -5.835, 20.852], [-7.28, -3.689, 20.831], [-0.933, -1.586, 20.906], [-5.184, 0.541, 20.888], [-4.104, -7.941, 20.889], [-8.355, -5.804, 20.85], [-1.983, -3.679, 20.875], [-6.206, -1.555, 20.898], [-7.81, 0.551, 21.756], [-3.585, -1.565, 21.732], [-9.978, -3.691, 21.707], [-5.687, -5.831, 21.683], [-7.826, 3.19, 22.65], [-3.573, 1.068, 22.584], [-9.939, -1.033, 22.596], [-5.665, -3.182, 22.62], [-5.725, 2.166, 22.593], [-1.48, 0.029, 22.637], [-7.829, -2.073, 22.597], [-3.59, -4.235, 22.61], [-7.783, -4.698, 23.336], [-3.594, -6.869, 23.454], [-5.678, -0.538, 23.571], [-1.463, -2.602, 23.516]]}, "structure_relaxed_in_r2scan": {"lattice_angstrom": [[-8.495, 4.248, 0.0], [-4.247, -8.496, 0.0], [-5.39, -0.598, 40.485]], "species": ["Cu", "Cu", "Cu", "Cu", "Cu", "Cu", "Cu", "Cu", "Cu", "Cu", "Cu", "Cu", "Cu", "Cu", "Cu", "Cu", "Cu", "Cu", "As", "Cu", "Zr", "Zr", "Zr", "Zr", "As", "Cu", "As", "As", "As", "Zr", "Zr", "In", "In", "In", "In", "In", "P", "P", "P", "P", "P", "In", "In", "In", "In", "In", "As", "As", "As", "As", "As", "In", "In", "In", "In", "In", "P", "P", "P", "P", "P", "In", "In", "In", "In", "In", "As", "As", "As", "As", "As", "In", "In", "In", "In", "In", "P", "P", "P", "P", "P", "In", "In", "In", "In", "In", "As", "As", "As", "As", "As", "In", "In", "In", "In", "In", "P", "P", "P", "P", "P", "In", "In", "In", "In", "In", "Zr", "As", "As", "As", "As", "Zr", "Zr", "Zr", "Zr", "Cu", "Cu", "Cu", "Cu", "Cu", "As", "Cu", "Cu", "Cu", "Cu", "Cu", "Cu", "Cu", "Cu", "Cu", "Cu", "Cu", "Cu", "Cu", "Cu", "Zr", "Zr", "Zr", "Zr", "Cu", "Cu", "Cu", "Cu", "Cu", "Cu", "Cu", "Cu", "Cu", "Cu", "Cu", "Cu", "Cu", "Cu", "Cu", "Cu", "Cu", "Cu", "Cu", "Cu", "Zr", "Zr", "Zr", "Zr", "Cu", "Cu", "Cu", "Cu", "Cu", "Cu", "Cu", "Cu", "Cu", "Cu", "Cu", "Cu", "Cu", "Cu", "Cu", "Cu", "Cu", "Cu", "Cu", "Cu", "Zr", "Zr", "Zr", "Zr"], "cartesian_positions_angstrom": [[-2.95, 0.068, -16.116], [-9.38, -1.979, -16.13], [-7.188, 2.225, -16.172], [-4.035, -2.003, -16.092], [-5.081, -4.157, -16.122], [-10.404, -4.106, -15.968], [-6.131, -6.32, -16.064], [-8.153, 0.116, -15.952], [-3.386, -6.002, -15.628], [-1.476, -2.171, -15.526], [-5.593, 0.048, -15.335], [-7.821, -4.248, -15.256], [-7.832, -6.772, -14.441], [-3.419, -3.543, -14.413], [-5.666, -2.576, -14.386], [-9.823, -0.363, -14.331], [-7.814, -1.726, -14.364], [-5.747, 2.66, -14.325], [-4.13, -7.668, -14.194], [-8.234, 2.668, -13.97], [-5.435, -5.336, -13.566], [-2.156, -0.265, -13.415], [-10.108, -2.852, -13.281], [-7.236, 0.448, -12.927], [-4.666, 0.102, -12.821], [-1.612, -2.771, -12.847], [-7.214, -3.339, -12.616], [-2.966, -4.773, -12.275], [-6.718, 3.285, -12.17], [-8.332, -5.76, -12.015], [-4.367, -2.524, -11.945], [-5.817, -6.925, -10.832], [-1.749, -1.436, -10.602], [-10.5, -2.422, -10.369], [-6.665, -1.427, -10.398], [-6.459, 1.533, -10.094], [-4.193, -2.095, -9.275], [-8.3, -6.363, -9.265], [-4.149, -6.397, -8.982], [-8.503, -2.101, -8.82], [-8.54, 2.183, -8.82], [-8.471, -4.346, -7.582], [-8.53, 0.029, -7.461], [-4.243, -4.182, -7.643], [-4.213, 0.004, -7.671], [0.013, 0.071, -7.476], [-10.618, -4.248, -6.001], [-10.618, 0.0, -6.001], [-6.371, -4.248, -6.001], [-6.371, 0.0, -6.001], [-2.124, 0.0, -6.001], [-6.371, 2.124, -4.453], [-10.618, -2.124, -4.453], [-6.371, -6.372, -4.453], [-6.371, -2.124, -4.453], [-2.124, -2.124, -4.453], [-8.495, -6.372, -3.0], [-8.495, -2.124, -3.0], [-4.247, -6.372, -3.0], [-4.247, -2.124, -3.0], [-8.495, 2.124, -3.0], [-8.495, -4.248, -1.547], [-8.495, 0.0, -1.547], [-4.247, -4.248, -1.547], [-4.247, 0.0, -1.547], [0.0, 0.0, -1.547], [-10.618, -4.248, 0.0], [-10.618, 0.0, 0.0], [-6.371, -4.248, 0.0], [-6.371, 0.0, 0.0], [-2.124, 0.0, 0.0], [-6.371, 2.124, 1.548], [-10.618, -2.124, 1.548], [-6.371, -6.372, 1.548], [-6.371, -2.124, 1.548], [-2.124, -2.124, 1.548], [-8.495, -6.372, 3.001], [-8.495, -2.124, 3.001], [-4.247, -6.372, 3.001], [-4.247, -2.124, 3.001], [-8.495, 2.124, 3.001], [-8.495, -4.248, 4.454], [-8.495, 0.0, 4.454], [-4.247, -4.248, 4.454], [-4.247, 0.0, 4.454], [0.0, 0.0, 4.454], [-10.618, -4.248, 6.001], [-10.618, 0.0, 6.001], [-6.371, -4.248, 6.001], [-6.371, 0.0, 6.001], [-2.124, 0.0, 6.001], [-6.517, 2.125, 7.567], [-10.615, -2.172, 7.581], [-6.306, -6.34, 7.595], [-6.311, -2.123, 7.483], [-2.04, -2.116, 7.541], [-4.348, 2.141, 8.888], [-4.217, -2.196, 8.986], [-4.192, -6.499, 9.099], [-8.356, -2.135, 9.018], [-8.555, 2.224, 9.174], [-3.61, 0.071, 10.204], [-9.191, 0.008, 10.342], [-8.729, -4.302, 10.379], [-3.557, -4.484, 10.586], [-0.625, 0.055, 10.806], [-5.954, -2.429, 10.977], [-6.807, -0.063, 11.783], [-6.582, -4.932, 11.876], [-10.451, -3.848, 12.487], [-3.939, -1.187, 12.689], [-8.775, -1.732, 13.068], [-2.591, 1.184, 13.052], [-7.402, 2.226, 13.076], [-4.443, -3.774, 13.341], [-8.898, -5.492, 13.576], [-1.58, -1.387, 13.544], [-4.28, -7.979, 13.55], [-5.251, 0.634, 13.789], [-6.172, -1.552, 13.866], [-9.973, 0.54, 13.77], [-3.053, -6.032, 13.968], [-7.15, -3.885, 13.96], [-9.912, -3.656, 14.995], [-5.566, -5.782, 15.048], [-3.693, -1.462, 15.1], [-7.744, 0.382, 15.095], [-1.53, 0.112, 15.515], [-5.828, 2.158, 15.552], [-7.776, -2.159, 15.627], [-9.899, -1.099, 15.632], [-3.646, 1.186, 15.61], [-7.922, 3.244, 15.562], [-5.635, -3.159, 15.717], [-3.492, -4.27, 15.775], [-1.44, -2.591, 16.526], [-5.721, -0.486, 16.669], [-3.59, -6.92, 16.591], [-7.806, -4.783, 16.563], [-4.087, -2.63, 17.441], [-8.362, -0.541, 17.425], [-6.238, -6.894, 17.384], [-10.491, -4.785, 17.355], [-5.142, -4.734, 17.461], [-9.394, -2.632, 17.404], [-3.034, -0.46, 17.381], [-7.32, 1.653, 17.392], [-0.411, -0.516, 18.247], [-4.64, 1.628, 18.263], [-2.494, -4.754, 18.241], [-6.752, -2.645, 18.26], [-4.627, -6.377, 19.148], [-8.878, -4.243, 19.114], [-2.483, -2.085, 19.141], [-6.758, 0.029, 19.171], [-11.017, -3.169, 19.129], [-6.771, -5.298, 19.136], [-8.905, 1.096, 19.137], [-4.639, -1.019, 19.17], [-8.88, -1.567, 20.028], [-4.616, -3.692, 20.02], [-6.78, 2.684, 20.002], [-2.513, 0.541, 20.01], [-3.044, -5.849, 20.871], [-7.287, -3.692, 20.825], [-0.935, -1.595, 20.922], [-5.19, 0.538, 20.913], [-4.109, -7.949, 20.889], [-8.363, -5.819, 20.842], [-1.976, -3.695, 20.883], [-6.207, -1.564, 20.907], [-7.815, 0.547, 21.744], [-3.582, -1.575, 21.754], [-9.971, -3.689, 21.713], [-5.691, -5.838, 21.716], [-7.823, 3.196, 22.66], [-3.566, 1.063, 22.606], [-9.934, -1.051, 22.625], [-5.674, -3.204, 22.62], [-5.738, 2.157, 22.597], [-1.483, 0.029, 22.662], [-7.833, -2.087, 22.604], [-3.593, -4.254, 22.618], [-7.801, -4.724, 23.31], [-3.583, -6.883, 23.444], [-5.691, -0.528, 23.549], [-1.466, -2.624, 23.489]]}}, {"contact_face": "(100)", "contact_strains_percent": [-1.6, -1.6], "area_angstrom2": 90.2, "formula": "As24Cu68In40P21Zr19", "electron_barrier_eV": -0.24, "hole_barrier_eV": 1.0, "interface_energy_J_per_m2": 0.43, "k_mesh": [4, 4, 1], "largest_force_eV_per_angstrom": 0.088, "relaxation_settled": true, "thickest_mixed_layer_angstrom": 1.7, "contact_atoms": 87, "contact_atoms_over_3.6_angstrom_from_the_semiconductors": 48, "structure_from_the_learned_potential": {"lattice_angstrom": [[-8.495, 4.248, 0.0], [-4.247, -8.496, 0.0], [-0.336, -0.604, 37.757]], "species": ["Cu", "Cu", "Cu", "Cu", "Cu", "Cu", "Cu", "Cu", "Cu", "Cu", "Cu", "Cu", "Cu", "Cu", "Cu", "Cu", "Cu", "Cu", "Cu", "Cu", "Zr", "Zr", "Zr", "Zr", "As", "As", "P", "As", "As", "As", "Zr", "In", "In", "In", "In", "In", "P", "P", "P", "P", "P", "In", "In", "In", "In", "In", "As", "As", "As", "As", "As", "In", "In", "In", "In", "In", "P", "P", "P", "P", "P", "In", "In", "In", "In", "In", "As", "As", "As", "As", "As", "In", "In", "In", "In", "In", "P", "P", "P", "P", "P", "In", "In", "In", "In", "In", "As", "As", "As", "As", "As", "In", "In", "In", "In", "In", "P", "P", "P", "P", "P", "In", "In", "In", "In", "In", "Zr", "Zr", "As", "As", "As", "As", "Cu", "Cu", "Cu", "Cu", "Cu", "Cu", "Cu", "Cu", "Zr", "Zr", "Zr", "Zr", "Cu", "Cu", "Cu", "Cu", "Cu", "Cu", "Cu", "Cu", "Cu", "Cu", "Cu", "Cu", "Cu", "Cu", "Cu", "Cu", "Cu", "Cu", "Cu", "Cu", "Zr", "Zr", "Zr", "Zr", "Cu", "Cu", "Cu", "Cu", "Cu", "Cu", "Cu", "Cu", "Cu", "Cu", "Cu", "Cu", "Cu", "Cu", "Cu", "Cu", "Cu", "Cu", "Cu", "Cu", "Zr", "Zr", "Zr", "Zr"], "cartesian_positions_angstrom": [[-5.739, -5.343, -16.384], [-10.148, -3.229, -15.968], [-3.761, -1.148, -15.979], [-8.014, 1.063, -15.973], [-5.913, -0.101, -15.969], [-1.644, -2.168, -15.879], [-7.937, -4.314, -16.042], [-12.239, -1.991, -15.377], [-10.053, -0.463, -15.442], [-3.902, 1.411, -15.418], [-5.809, -2.668, -15.42], [-8.007, 3.685, -15.331], [-2.018, -0.196, -14.464], [-7.732, -0.689, -14.277], [-3.328, -3.293, -14.314], [-6.412, 1.545, -14.197], [-9.405, -4.868, -14.267], [-4.036, -5.188, -12.856], [-7.727, -3.097, -13.895], [-4.461, -7.575, -13.248], [-6.369, -5.64, -13.936], [-10.239, -2.289, -13.418], [-4.627, -0.661, -13.441], [-9.089, 1.762, -13.32], [-5.53, -3.256, -12.911], [-11.216, -4.868, -12.666], [-4.336, 1.849, -13.029], [-10.567, -0.044, -11.926], [-2.192, -0.413, -12.066], [-6.96, 0.001, -12.078], [-8.496, -4.617, -11.532], [-6.454, -2.192, -10.533], [-5.879, -6.36, -10.983], [-10.448, -2.384, -10.404], [-6.556, 2.018, -10.413], [-2.176, -2.285, -10.203], [-8.451, -6.265, -9.272], [-4.367, -2.096, -8.995], [-4.145, -6.397, -9.063], [-8.538, 2.125, -8.859], [-8.402, -2.197, -8.868], [-8.491, -4.355, -7.508], [-8.491, -0.024, -7.484], [-4.256, -4.271, -7.564], [-4.248, 0.085, -7.602], [-0.004, 0.066, -7.517], [-10.618, -4.248, -6.001], [-10.618, 0.0, -6.001], [-6.371, -4.248, -6.001], [-6.371, 0.0, -6.001], [-2.124, 0.0, -6.001], [-6.371, 2.124, -4.453], [-10.618, -2.124, -4.453], [-6.371, -6.372, -4.453], [-6.371, -2.124, -4.453], [-2.124, -2.124, -4.453], [-8.495, -6.372, -3.0], [-8.495, -2.124, -3.0], [-4.247, -6.372, -3.0], [-4.247, -2.124, -3.0], [-8.495, 2.124, -3.0], [-8.495, -4.248, -1.547], [-8.495, 0.0, -1.547], [-4.247, -4.248, -1.547], [-4.247, 0.0, -1.547], [0.0, 0.0, -1.547], [-10.618, -4.248, 0.0], [-10.618, 0.0, 0.0], [-6.371, -4.248, 0.0], [-6.371, 0.0, 0.0], [-2.124, 0.0, 0.0], [-6.371, 2.124, 1.548], [-10.618, -2.124, 1.548], [-6.371, -6.372, 1.548], [-6.371, -2.124, 1.548], [-2.124, -2.124, 1.548], [-8.495, -6.372, 3.001], [-8.495, -2.124, 3.001], [-4.247, -6.372, 3.001], [-4.247, -2.124, 3.001], [-8.495, 2.124, 3.001], [-8.495, -4.248, 4.454], [-8.495, 0.0, 4.454], [-4.247, -4.248, 4.454], [-4.247, 0.0, 4.454], [0.0, 0.0, 4.454], [-10.618, -4.248, 6.001], [-10.618, 0.0, 6.001], [-6.371, -4.248, 6.001], [-6.371, 0.0, 6.001], [-2.124, 0.0, 6.001], [-6.284, 2.128, 7.488], [-10.696, -2.138, 7.485], [-6.396, -6.365, 7.539], [-6.278, -2.11, 7.574], [-2.228, -2.134, 7.578], [-4.303, -6.273, 9.048], [-8.375, 2.075, 9.01], [-8.533, -2.158, 9.03], [-4.244, -2.248, 9.2], [-8.541, -6.214, 9.158], [-9.361, -0.008, 10.252], [-7.107, -4.016, 10.34], [-3.659, 0.021, 10.449], [-0.76, -0.1, 10.406], [-10.716, -3.038, 10.574], [-6.382, 2.212, 10.856], [-3.992, -4.393, 10.923], [-7.279, -0.048, 12.35], [-3.127, -2.288, 12.537], [-9.286, -4.467, 12.537], [-5.19, -6.303, 12.552], [-12.015, -4.334, 12.765], [-10.026, -0.024, 12.832], [-4.71, -0.054, 12.873], [-5.707, -2.239, 12.895], [-8.792, 2.059, 12.887], [-7.857, -6.5, 12.936], [-6.736, -4.323, 12.955], [-11.103, -2.074, 13.02], [-1.972, -0.101, 13.707], [-8.398, -2.19, 13.876], [-6.243, 2.025, 14.065], [-4.165, -4.276, 14.154], [-10.533, -3.798, 14.755], [-6.233, -0.647, 14.781], [-8.419, 0.445, 14.749], [-1.948, -2.722, 14.775], [-4.115, -7.056, 14.785], [-4.145, -1.609, 14.802], [-6.291, -5.942, 14.82], [-8.332, -4.887, 14.84], [-10.486, -1.171, 15.664], [-4.078, 0.943, 15.635], [-8.414, 3.11, 15.665], [-6.334, -3.241, 15.681], [-4.648, -5.41, 16.552], [-2.506, -1.131, 16.494], [-8.928, -3.251, 16.505], [-6.805, 0.978, 16.526], [-3.573, -3.267, 16.561], [-5.726, -7.555, 16.499], [-7.888, -1.157, 16.486], [-9.991, -5.403, 16.547], [-5.193, -1.151, 17.361], [-7.327, -5.404, 17.378], [-9.429, 0.98, 17.367], [-11.563, -3.285, 17.381], [-3.064, -4.88, 18.264], [-0.945, -0.611, 18.265], [-7.324, -2.703, 18.223], [-5.227, 1.477, 18.243], [-5.176, -3.804, 18.23], [-3.064, 0.422, 18.236], [-9.433, -1.706, 18.284], [-7.31, 2.561, 18.284], [-7.326, -0.109, 19.131], [-9.464, -4.343, 19.112], [-3.058, -2.199, 19.124], [-5.18, -6.462, 18.991], [-9.93, -0.07, 19.981], [-12.1, -4.298, 20.06], [-5.696, -2.219, 19.977], [-7.881, -6.463, 19.941], [-8.925, 2.029, 20.017], [-11.059, -2.24, 20.071], [-4.663, -0.136, 19.985], [-6.836, -4.322, 19.896], [-1.951, -0.052, 20.824], [-4.066, -4.368, 20.787], [-6.258, 2.027, 20.838], [-8.379, -2.26, 20.906]]}, "structure_relaxed_in_r2scan": {"lattice_angstrom": [[-8.495, 4.248, 0.0], [-4.247, -8.496, 0.0], [-0.357, -0.572, 37.792]], "species": ["Cu", "Cu", "Cu", "Cu", "Cu", "Cu", "Cu", "Cu", "Cu", "Cu", "Cu", "Cu", "Cu", "Cu", "Cu", "Cu", "Cu", "Cu", "Cu", "Cu", "Zr", "Zr", "Zr", "Zr", "As", "As", "P", "As", "As", "As", "Zr", "In", "In", "In", "In", "In", "P", "P", "P", "P", "P", "In", "In", "In", "In", "In", "As", "As", "As", "As", "As", "In", "In", "In", "In", "In", "P", "P", "P", "P", "P", "In", "In", "In", "In", "In", "As", "As", "As", "As", "As", "In", "In", "In", "In", "In", "P", "P", "P", "P", "P", "In", "In", "In", "In", "In", "As", "As", "As", "As", "As", "In", "In", "In", "In", "In", "P", "P", "P", "P", "P", "In", "In", "In", "In", "In", "Zr", "Zr", "As", "As", "As", "As", "Cu", "Cu", "Cu", "Cu", "Cu", "Cu", "Cu", "Cu", "Zr", "Zr", "Zr", "Zr", "Cu", "Cu", "Cu", "Cu", "Cu", "Cu", "Cu", "Cu", "Cu", "Cu", "Cu", "Cu", "Cu", "Cu", "Cu", "Cu", "Cu", "Cu", "Cu", "Cu", "Zr", "Zr", "Zr", "Zr", "Cu", "Cu", "Cu", "Cu", "Cu", "Cu", "Cu", "Cu", "Cu", "Cu", "Cu", "Cu", "Cu", "Cu", "Cu", "Cu", "Cu", "Cu", "Cu", "Cu", "Zr", "Zr", "Zr", "Zr"], "cartesian_positions_angstrom": [[-5.698, -5.357, -16.403], [-10.134, -3.265, -15.964], [-3.753, -1.185, -15.972], [-7.998, 1.042, -15.97], [-5.906, -0.129, -15.979], [-1.628, -2.177, -15.904], [-7.933, -4.372, -16.069], [-12.197, -1.991, -15.398], [-10.037, -0.468, -15.466], [-3.915, 1.387, -15.433], [-5.784, -2.718, -15.445], [-7.994, 3.684, -15.358], [-2.007, -0.212, -14.462], [-7.724, -0.729, -14.294], [-3.314, -3.278, -14.331], [-6.373, 1.519, -14.22], [-9.41, -4.873, -14.259], [-4.043, -5.183, -12.895], [-7.721, -3.136, -13.954], [-4.449, -7.578, -13.27], [-6.367, -5.655, -13.97], [-10.206, -2.264, -13.392], [-4.631, -0.672, -13.441], [-9.032, 1.714, -13.362], [-5.529, -3.258, -12.946], [-11.218, -4.852, -12.667], [-4.343, 1.83, -13.032], [-10.59, 0.003, -11.967], [-2.151, -0.437, -12.079], [-6.986, -0.054, -12.069], [-8.486, -4.637, -11.505], [-6.53, -2.276, -10.543], [-5.838, -6.377, -11.027], [-10.425, -2.352, -10.402], [-6.551, 2.007, -10.454], [-2.192, -2.284, -10.21], [-8.442, -6.253, -9.266], [-4.398, -2.101, -9.002], [-4.145, -6.38, -9.066], [-8.536, 2.14, -8.871], [-8.442, -2.126, -8.812], [-8.494, -4.317, -7.531], [-8.49, 0.017, -7.476], [-4.26, -4.262, -7.577], [-4.252, 0.082, -7.627], [-0.003, 0.075, -7.534], [-10.618, -4.248, -6.001], [-10.618, 0.0, -6.001], [-6.371, -4.248, -6.001], [-6.371, 0.0, -6.001], [-2.124, 0.0, -6.001], [-6.371, 2.124, -4.453], [-10.618, -2.124, -4.453], [-6.371, -6.372, -4.453], [-6.371, -2.124, -4.453], [-2.124, -2.124, -4.453], [-8.495, -6.372, -3.0], [-8.495, -2.124, -3.0], [-4.247, -6.372, -3.0], [-4.247, -2.124, -3.0], [-8.495, 2.124, -3.0], [-8.495, -4.248, -1.547], [-8.495, 0.0, -1.547], [-4.247, -4.248, -1.547], [-4.247, 0.0, -1.547], [0.0, 0.0, -1.547], [-10.618, -4.248, 0.0], [-10.618, 0.0, 0.0], [-6.371, -4.248, 0.0], [-6.371, 0.0, 0.0], [-2.124, 0.0, 0.0], [-6.371, 2.124, 1.548], [-10.618, -2.124, 1.548], [-6.371, -6.372, 1.548], [-6.371, -2.124, 1.548], [-2.124, -2.124, 1.548], [-8.495, -6.372, 3.001], [-8.495, -2.124, 3.001], [-4.247, -6.372, 3.001], [-4.247, -2.124, 3.001], [-8.495, 2.124, 3.001], [-8.495, -4.248, 4.454], [-8.495, 0.0, 4.454], [-4.247, -4.248, 4.454], [-4.247, 0.0, 4.454], [0.0, 0.0, 4.454], [-10.618, -4.248, 6.001], [-10.618, 0.0, 6.001], [-6.371, -4.248, 6.001], [-6.371, 0.0, 6.001], [-2.124, 0.0, 6.001], [-6.299, 2.129, 7.486], [-10.68, -2.135, 7.509], [-6.384, -6.366, 7.558], [-6.292, -2.103, 7.604], [-2.224, -2.136, 7.603], [-4.286, -6.271, 9.05], [-8.376, 2.089, 9.009], [-8.535, -2.147, 9.026], [-4.254, -2.219, 9.221], [-8.561, -6.244, 9.132], [-9.399, 0.002, 10.239], [-7.142, -4.096, 10.301], [-3.65, 0.066, 10.484], [-0.749, -0.085, 10.409], [-10.656, -3.058, 10.632], [-6.401, 2.205, 10.876], [-4.036, -4.361, 10.934], [-7.285, -0.059, 12.319], [-3.052, -2.308, 12.48], [-9.233, -4.521, 12.544], [-5.218, -6.319, 12.518], [-12.03, -4.361, 12.778], [-10.011, -0.056, 12.86], [-4.758, -0.015, 12.868], [-5.669, -2.265, 12.884], [-8.779, 2.046, 12.902], [-7.849, -6.523, 12.939], [-6.705, -4.324, 12.935], [-11.135, -2.052, 13.008], [-1.992, -0.11, 13.778], [-8.364, -2.199, 13.934], [-6.263, 2.023, 14.118], [-4.167, -4.282, 14.178], [-10.524, -3.783, 14.733], [-6.22, -0.663, 14.782], [-8.415, 0.424, 14.761], [-1.934, -2.73, 14.774], [-4.117, -7.068, 14.766], [-4.134, -1.605, 14.768], [-6.293, -5.941, 14.819], [-8.319, -4.893, 14.847], [-10.481, -1.174, 15.651], [-4.093, 0.952, 15.637], [-8.398, 3.108, 15.661], [-6.3, -3.264, 15.711], [-4.64, -5.424, 16.558], [-2.511, -1.132, 16.482], [-8.924, -3.253, 16.501], [-6.795, 0.967, 16.545], [-3.57, -3.269, 16.567], [-5.724, -7.563, 16.484], [-7.871, -1.164, 16.493], [-9.992, -5.397, 16.558], [-5.185, -1.148, 17.383], [-7.322, -5.407, 17.396], [-9.428, 0.972, 17.379], [-11.568, -3.293, 17.396], [-3.061, -4.888, 18.275], [-0.954, -0.61, 18.275], [-7.325, -2.708, 18.24], [-5.224, 1.48, 18.26], [-5.173, -3.81, 18.245], [-3.062, 0.422, 18.239], [-9.43, -1.716, 18.292], [-7.313, 2.562, 18.296], [-7.329, -0.114, 19.149], [-9.445, -4.338, 19.142], [-3.048, -2.2, 19.135], [-5.176, -6.471, 19.006], [-9.91, -0.063, 19.986], [-12.114, -4.28, 20.074], [-5.701, -2.213, 19.993], [-7.871, -6.469, 19.957], [-8.934, 2.031, 20.038], [-11.048, -2.243, 20.096], [-4.665, -0.146, 20.003], [-6.843, -4.32, 19.918], [-1.982, -0.05, 20.83], [-4.045, -4.337, 20.772], [-6.276, 2.03, 20.81], [-8.382, -2.254, 20.92]]}}, {"contact_face": "(111)", "contact_strains_percent": [5.6, 1.6], "area_angstrom2": 108.3, "formula": "As30Cu74In48P25Zr22", "electron_barrier_eV": -0.12, "hole_barrier_eV": 0.87, "interface_energy_J_per_m2": 0.28, "rough_electron_barriers_at_the_semiconductors_upper_and_lower_faces_from_the_field_in_its_middle_eV": [0.01, -0.25], "k_mesh": [4, 2, 1], "largest_force_eV_per_angstrom": 0.206, "relaxation_settled": true, "thickest_mixed_layer_angstrom": 3.8, "contact_atoms": 96, "contact_atoms_over_3.6_angstrom_from_the_semiconductors": 49, "structure_from_the_learned_potential": {"lattice_angstrom": [[0.0, 8.496, 0.0], [-12.742, -4.248, 0.0], [2.498, -2.468, 38.318]], "species": ["Cu", "Cu", "Cu", "Cu", "Cu", "Cu", "Cu", "Cu", "Cu", "Cu", "Cu", "Cu", "Cu", "Cu", "Cu", "Cu", "Cu", "Cu", "Cu", "As", "Cu", "Cu", "Cu", "Zr", "Zr", "Zr", "Zr", "Zr", "As", "As", "As", "As", "Cu", "Cu", "As", "Zr", "In", "In", "In", "In", "In", "In", "P", "P", "P", "P", "P", "P", "In", "In", "In", "In", "In", "In", "As", "As", "As", "As", "As", "As", "In", "In", "In", "In", "In", "In", "P", "P", "P", "P", "P", "P", "In", "In", "In", "In", "In", "In", "As", "As", "As", "As", "As", "As", "In", "In", "In", "In", "In", "In", "P", "P", "P", "P", "P", "P", "In", "In", "In", "In", "In", "In", "As", "As", "As", "As", "As", "As", "In", "In", "In", "In", "In", "In", "P", "P", "P", "P", "P", "P", "In", "In", "In", "In", "In", "In", "Zr", "As", "As", "As", "As", "As", "As", "P", "Zr", "Zr", "Zr", "Zr", "Zr", "Cu", "Cu", "Cu", "Cu", "Cu", "Cu", "Cu", "Cu", "Cu", "Cu", "Cu", "Cu", "Cu", "Cu", "Cu", "Cu", "Cu", "Cu", "Cu", "Cu", "Cu", "Cu", "Cu", "Cu", "Cu", "Zr", "Zr", "Zr", "Zr", "Zr", "Cu", "Cu", "Cu", "Cu", "Cu", "Cu", "Cu", "Cu", "Cu", "Cu", "Cu", "Cu", "Cu", "Cu", "Cu", "Cu", "Cu", "Cu", "Cu", "Cu", "Cu", "Cu", "Cu", "Cu", "Cu", "Zr", "Zr", "Zr", "Zr", "Zr"], "cartesian_positions_angstrom": [[-1.222, 1.145, -16.116], [-11.222, 1.396, -16.124], [-6.236, 1.244, -16.056], [-6.367, 5.531, -15.862], [-2.514, 3.399, -15.799], [-3.744, 5.52, -15.83], [-1.239, 5.557, -15.785], [-8.862, 5.622, -15.754], [-10.14, -0.749, -15.618], [-5.014, -0.818, -15.759], [-11.534, -2.872, -15.679], [-12.65, 3.417, -15.538], [-7.556, 3.409, -15.644], [-8.791, 1.286, -15.535], [-3.732, 1.265, -15.525], [-7.388, -0.948, -14.799], [-10.195, 3.774, -14.706], [-5.03, 3.654, -14.7], [-2.637, 7.466, -14.635], [-0.103, 3.553, -14.48], [-4.891, 6.144, -13.74], [-10.158, -2.328, -13.564], [-9.072, -0.036, -13.372], [-11.52, 1.592, -13.506], [-1.09, 1.16, -13.53], [-6.273, 1.447, -13.431], [-7.497, 4.974, -13.381], [-2.444, 4.684, -13.355], [-8.743, 2.483, -13.253], [-3.605, 2.078, -13.149], [-1.168, 7.064, -12.76], [-6.67, -1.018, -12.482], [-10.378, 4.057, -12.31], [-5.115, 4.057, -12.342], [-10.727, -0.183, -11.653], [-8.318, 0.063, -10.636], [-10.69, -2.654, -10.567], [-2.066, 2.739, -10.684], [-6.206, 2.389, -10.573], [-10.953, 2.429, -10.443], [-2.192, 5.785, -10.454], [-6.209, 5.615, -10.41], [-8.459, -2.067, -9.109], [-8.576, 2.149, -9.089], [-0.021, 2.034, -9.097], [-4.115, 2.237, -9.073], [-4.234, 6.421, -9.017], [-0.171, 6.285, -8.904], [-8.498, 0.041, -7.448], [-8.492, 4.271, -7.51], [-4.226, 0.102, -7.598], [-4.221, 4.292, -7.537], [-0.056, -0.021, -7.556], [0.006, 4.122, -7.554], [-10.618, 0.0, -6.001], [-10.618, 4.248, -6.001], [-6.371, 0.0, -6.001], [-6.371, 4.248, -6.001], [-2.124, 0.0, -6.001], [-2.124, 4.248, -6.001], [-10.618, -2.124, -4.453], [-10.618, 2.124, -4.453], [-6.371, -2.124, -4.453], [-6.371, 2.124, -4.453], [-2.124, 6.372, -4.453], [-2.124, 2.124, -4.453], [-8.495, -2.124, -3.0], [-8.495, 2.124, -3.0], [-4.247, 6.372, -3.0], [-4.247, 2.124, -3.0], [0.0, 6.372, -3.0], [0.0, 2.124, -3.0], [-8.495, 0.0, -1.547], [-8.495, 4.248, -1.547], [-4.247, 0.0, -1.547], [-4.247, 4.248, -1.547], [0.0, 0.0, -1.547], [0.0, 4.248, -1.547], [-10.618, 0.0, 0.0], [-10.618, 4.248, 0.0], [-6.371, 0.0, 0.0], [-6.371, 4.248, 0.0], [-2.124, 0.0, 0.0], [-2.124, 4.248, 0.0], [-10.618, -2.124, 1.548], [-10.618, 2.124, 1.548], [-6.371, -2.124, 1.548], [-6.371, 2.124, 1.548], [-2.124, 6.372, 1.548], [-2.124, 2.124, 1.548], [-8.495, -2.124, 3.001], [-8.495, 2.124, 3.001], [-4.247, 6.372, 3.001], [-4.247, 2.124, 3.001], [0.0, 6.372, 3.001], [0.0, 2.124, 3.001], [-8.495, 0.0, 4.454], [-8.495, 4.248, 4.454], [-4.247, 0.0, 4.454], [-4.247, 4.248, 4.454], [0.0, 0.0, 4.454], [0.0, 4.248, 4.454], [-10.618, 0.0, 6.001], [-10.618, 4.248, 6.001], [-6.371, 0.0, 6.001], [-6.371, 4.248, 6.001], [-2.124, 0.0, 6.001], [-2.124, 4.248, 6.001], [-10.62, -2.132, 7.597], [-10.728, 2.138, 7.463], [-6.342, -2.126, 7.59], [-6.365, 2.114, 7.518], [-2.156, 6.378, 7.525], [-2.192, 2.121, 7.555], [-8.591, 2.032, 8.857], [-12.768, 2.118, 8.952], [-0.045, 2.183, 9.008], [-4.211, 6.382, 9.059], [-4.329, 2.163, 9.064], [-8.41, -2.161, 9.209], [-12.738, -4.222, 10.415], [-9.229, 0.131, 10.426], [-3.644, 4.283, 10.502], [-8.233, 3.921, 10.469], [-12.28, 0.046, 10.483], [-4.503, 0.055, 10.537], [-7.766, -2.054, 12.009], [-7.161, 0.711, 12.454], [-0.746, 5.649, 12.616], [-2.725, 0.803, 12.626], [-10.109, -3.127, 12.621], [-10.21, 2.367, 12.715], [-5.348, 5.212, 12.715], [-0.123, 2.417, 12.956], [-10.59, -0.361, 13.131], [-2.549, 3.66, 13.228], [-12.628, 3.971, 13.262], [-7.682, 3.501, 13.367], [-5.006, -0.596, 13.488], [-7.768, -0.489, 14.592], [-0.134, 3.857, 14.774], [-11.638, 1.754, 14.741], [-5.182, 3.71, 14.728], [-8.992, -2.558, 14.723], [-2.55, -0.498, 14.758], [-3.884, 1.662, 14.754], [-10.209, 3.797, 14.783], [-3.866, 5.814, 14.8], [-9.115, 1.548, 14.776], [-6.56, 5.84, 14.785], [-6.353, 1.535, 14.775], [-11.514, -2.477, 14.848], [-1.441, 5.9, 14.864], [-1.316, 1.653, 14.876], [-10.324, -0.443, 16.163], [-2.639, 3.762, 16.171], [-0.096, 8.049, 16.211], [-7.783, 3.798, 16.224], [-5.218, -0.458, 16.285], [-0.051, 5.239, 16.696], [-10.275, -3.258, 16.695], [-5.229, 5.224, 16.681], [-2.673, 0.953, 16.697], [-7.766, 0.97, 16.635], [-5.197, 2.389, 17.135], [-2.683, 6.643, 17.177], [-10.292, 2.399, 17.18], [-7.748, -1.825, 17.114], [-0.088, 2.41, 17.228], [-2.656, 2.415, 18.588], [-0.107, 6.666, 18.601], [-7.747, 2.444, 18.59], [-5.226, 6.677, 18.61], [-10.286, -1.807, 18.622], [-3.907, 4.511, 18.599], [-1.362, 0.262, 18.591], [-8.995, 4.536, 18.62], [-6.471, 0.291, 18.597], [-11.545, 0.277, 18.623], [-1.384, 4.515, 18.587], [-11.58, 4.52, 18.644], [-6.497, 4.521, 18.621], [-3.962, 0.267, 18.645], [-9.032, 0.292, 18.612], [-5.164, 2.391, 20.064], [-2.59, 6.593, 20.014], [-10.228, 2.431, 20.005], [-7.712, -1.852, 19.971], [-0.069, 2.36, 20.085], [-2.606, 3.821, 20.526], [-0.178, 8.062, 20.548], [-7.748, 3.896, 20.612], [-5.289, -0.374, 20.591], [-10.306, -0.32, 20.574], [-7.718, 1.106, 20.98], [-5.194, 5.269, 20.965], [-0.111, 5.207, 21.001], [-10.233, -3.235, 20.999], [-2.608, 0.954, 20.977]]}, "structure_relaxed_in_r2scan": {"lattice_angstrom": [[0.0, 8.496, 0.0], [-12.742, -4.248, 0.0], [2.563, -2.514, 38.305]], "species": ["Cu", "Cu", "Cu", "Cu", "Cu", "Cu", "Cu", "Cu", "Cu", "Cu", "Cu", "Cu", "Cu", "Cu", "Cu", "Cu", "Cu", "Cu", "Cu", "As", "Cu", "Cu", "Cu", "Zr", "Zr", "Zr", "Zr", "Zr", "As", "As", "As", "As", "Cu", "Cu", "As", "Zr", "In", "In", "In", "In", "In", "In", "P", "P", "P", "P", "P", "P", "In", "In", "In", "In", "In", "In", "As", "As", "As", "As", "As", "As", "In", "In", "In", "In", "In", "In", "P", "P", "P", "P", "P", "P", "In", "In", "In", "In", "In", "In", "As", "As", "As", "As", "As", "As", "In", "In", "In", "In", "In", "In", "P", "P", "P", "P", "P", "P", "In", "In", "In", "In", "In", "In", "As", "As", "As", "As", "As", "As", "In", "In", "In", "In", "In", "In", "P", "P", "P", "P", "P", "P", "In", "In", "In", "In", "In", "In", "Zr", "As", "As", "As", "As", "As", "As", "P", "Zr", "Zr", "Zr", "Zr", "Zr", "Cu", "Cu", "Cu", "Cu", "Cu", "Cu", "Cu", "Cu", "Cu", "Cu", "Cu", "Cu", "Cu", "Cu", "Cu", "Cu", "Cu", "Cu", "Cu", "Cu", "Cu", "Cu", "Cu", "Cu", "Cu", "Zr", "Zr", "Zr", "Zr", "Zr", "Cu", "Cu", "Cu", "Cu", "Cu", "Cu", "Cu", "Cu", "Cu", "Cu", "Cu", "Cu", "Cu", "Cu", "Cu", "Cu", "Cu", "Cu", "Cu", "Cu", "Cu", "Cu", "Cu", "Cu", "Cu", "Zr", "Zr", "Zr", "Zr", "Zr"], "cartesian_positions_angstrom": [[-1.32, 1.153, -16.106], [-11.277, 1.412, -16.231], [-6.316, 1.282, -16.101], [-6.406, 5.551, -15.93], [-2.574, 3.431, -15.818], [-3.792, 5.553, -15.879], [-1.242, 5.564, -15.779], [-8.904, 5.646, -15.813], [-10.214, -0.729, -15.601], [-5.089, -0.787, -15.811], [-11.608, -2.843, -15.669], [-12.678, 3.442, -15.527], [-7.598, 3.428, -15.725], [-8.861, 1.296, -15.571], [-3.83, 1.306, -15.592], [-7.446, -0.939, -14.84], [-10.206, 3.819, -14.725], [-5.105, 3.67, -14.752], [-2.684, 7.48, -14.682], [-0.174, 3.477, -14.417], [-4.976, 6.153, -13.803], [-10.113, -2.346, -13.594], [-9.114, -0.058, -13.38], [-11.554, 1.511, -13.674], [-1.327, 1.238, -13.495], [-6.388, 1.491, -13.472], [-7.517, 4.926, -13.473], [-2.565, 4.76, -13.418], [-8.859, 2.442, -13.304], [-3.801, 2.126, -13.221], [-1.149, 7.078, -12.846], [-6.776, -1.03, -12.542], [-10.171, 4.096, -12.246], [-5.16, 4.062, -12.341], [-10.743, -0.16, -11.65], [-8.303, 0.081, -10.631], [-10.719, -2.621, -10.568], [-1.962, 2.422, -10.73], [-6.176, 2.336, -10.603], [-10.935, 2.407, -10.506], [-2.175, 5.627, -10.489], [-6.209, 5.632, -10.472], [-8.449, -2.061, -9.117], [-8.556, 2.118, -9.068], [0.02, 2.047, -8.997], [-4.093, 2.205, -9.078], [-4.218, 6.402, -9.049], [-0.164, 6.292, -8.948], [-8.504, 0.022, -7.453], [-8.485, 4.269, -7.536], [-4.226, 0.073, -7.622], [-4.222, 4.281, -7.569], [-0.048, -0.047, -7.559], [0.02, 4.162, -7.559], [-10.618, 0.0, -6.001], [-10.618, 4.248, -6.001], [-6.371, 0.0, -6.001], [-6.371, 4.248, -6.001], [-2.124, 0.0, -6.001], [-2.124, 4.248, -6.001], [-10.618, -2.124, -4.453], [-10.618, 2.124, -4.453], [-6.371, -2.124, -4.453], [-6.371, 2.124, -4.453], [-2.124, 6.372, -4.453], [-2.124, 2.124, -4.453], [-8.495, -2.124, -3.0], [-8.495, 2.124, -3.0], [-4.247, 6.372, -3.0], [-4.247, 2.124, -3.0], [0.0, 6.372, -3.0], [0.0, 2.124, -3.0], [-8.495, 0.0, -1.547], [-8.495, 4.248, -1.547], [-4.247, 0.0, -1.547], [-4.247, 4.248, -1.547], [0.0, 0.0, -1.547], [0.0, 4.248, -1.547], [-10.618, 0.0, 0.0], [-10.618, 4.248, 0.0], [-6.371, 0.0, 0.0], [-6.371, 4.248, 0.0], [-2.124, 0.0, 0.0], [-2.124, 4.248, 0.0], [-10.618, -2.124, 1.548], [-10.618, 2.124, 1.548], [-6.371, -2.124, 1.548], [-6.371, 2.124, 1.548], [-2.124, 6.372, 1.548], [-2.124, 2.124, 1.548], [-8.495, -2.124, 3.001], [-8.495, 2.124, 3.001], [-4.247, 6.372, 3.001], [-4.247, 2.124, 3.001], [0.0, 6.372, 3.001], [0.0, 2.124, 3.001], [-8.495, 0.0, 4.454], [-8.495, 4.248, 4.454], [-4.247, 0.0, 4.454], [-4.247, 4.248, 4.454], [0.0, 0.0, 4.454], [0.0, 4.248, 4.454], [-10.618, 0.0, 6.001], [-10.618, 4.248, 6.001], [-6.371, 0.0, 6.001], [-6.371, 4.248, 6.001], [-2.124, 0.0, 6.001], [-2.124, 4.248, 6.001], [-10.598, -2.132, 7.611], [-10.723, 2.14, 7.485], [-6.339, -2.126, 7.604], [-6.345, 2.11, 7.534], [-2.138, 6.375, 7.53], [-2.188, 2.12, 7.565], [-8.576, 2.037, 8.868], [-12.772, 2.132, 8.966], [-0.034, 2.177, 8.996], [-4.195, 6.362, 9.035], [-4.309, 2.131, 9.071], [-8.422, -2.161, 9.204], [-12.774, -4.204, 10.44], [-9.287, 0.144, 10.418], [-3.656, 4.267, 10.494], [-8.206, 3.946, 10.457], [-12.331, 0.028, 10.472], [-4.528, -0.008, 10.538], [-7.777, -1.988, 12.016], [-7.338, 0.789, 12.59], [-0.532, 5.539, 12.743], [-2.734, 0.846, 12.684], [-10.096, -3.087, 12.673], [-10.227, 2.449, 12.732], [-5.351, 5.268, 12.752], [-0.13, 2.417, 12.948], [-10.58, -0.294, 13.151], [-2.567, 3.681, 13.227], [-12.618, 3.986, 13.287], [-7.672, 3.567, 13.361], [-5.094, -0.507, 13.446], [-7.807, -0.471, 14.659], [-0.141, 3.855, 14.778], [-11.604, 1.794, 14.792], [-5.191, 3.735, 14.748], [-8.988, -2.538, 14.756], [-2.574, -0.492, 14.747], [-3.91, 1.685, 14.787], [-10.196, 3.828, 14.834], [-3.908, 5.886, 14.792], [-9.098, 1.602, 14.785], [-6.563, 5.899, 14.824], [-6.373, 1.583, 14.84], [-11.513, -2.439, 14.864], [-1.472, 5.901, 14.91], [-1.307, 1.671, 14.886], [-10.285, -0.417, 16.17], [-2.664, 3.774, 16.139], [-0.066, 8.088, 16.198], [-7.789, 3.811, 16.208], [-5.204, -0.47, 16.246], [-0.009, 5.248, 16.685], [-10.275, -3.212, 16.724], [-5.224, 5.217, 16.678], [-2.664, 0.949, 16.682], [-7.795, 0.984, 16.662], [-5.195, 2.394, 17.177], [-2.701, 6.662, 17.207], [-10.279, 2.424, 17.233], [-7.757, -1.826, 17.185], [-0.068, 2.426, 17.258], [-2.641, 2.42, 18.542], [-0.113, 6.682, 18.561], [-7.751, 2.466, 18.582], [-5.229, 6.68, 18.578], [-10.29, -1.792, 18.665], [-3.898, 4.502, 18.566], [-1.35, 0.27, 18.57], [-9.003, 4.548, 18.641], [-6.473, 0.302, 18.577], [-11.525, 0.298, 18.614], [-1.386, 4.534, 18.529], [-11.579, 4.53, 18.642], [-6.495, 4.518, 18.611], [-3.971, 0.275, 18.624], [-9.028, 0.297, 18.637], [-5.146, 2.353, 20.093], [-2.536, 6.577, 20.044], [-10.187, 2.419, 20.059], [-7.584, -1.887, 20.009], [-0.033, 2.349, 20.128], [-2.581, 3.818, 20.472], [-0.176, 8.046, 20.525], [-7.758, 3.921, 20.614], [-5.315, -0.411, 20.55], [-10.333, -0.272, 20.585], [-7.693, 1.132, 20.947], [-5.146, 5.215, 20.91], [-0.135, 5.2, 20.93], [-10.268, -3.284, 21.008], [-2.607, 0.956, 20.917]]}}, {"contact_face": "(111)", "contact_strains_percent": [5.6, 1.6], "area_angstrom2": 108.3, "formula": "As29Cu75In48P27Zr21", "electron_barrier_eV": 0.03, "hole_barrier_eV": 0.72, "interface_energy_J_per_m2": 0.33, "rough_electron_barriers_at_the_semiconductors_upper_and_lower_faces_from_the_field_in_its_middle_eV": [-0.1, 0.16], "k_mesh": [4, 2, 1], "largest_force_eV_per_angstrom": 0.099, "relaxation_settled": true, "thickest_mixed_layer_angstrom": 1.4, "contact_atoms": 96, "contact_atoms_over_3.6_angstrom_from_the_semiconductors": 52, "structure_from_the_learned_potential": {"lattice_angstrom": [[-8.495, 0.0, 0.0], [-4.247, -12.744, 0.0], [2.244, 4.83, 38.335]], "species": ["Cu", "Cu", "Cu", "Cu", "Cu", "Cu", "Cu", "Cu", "Cu", "Cu", "Cu", "Cu", "Cu", "Cu", "Cu", "Cu", "Cu", "Cu", "Cu", "Cu", "Cu", "Cu", "As", "As", "Zr", "Zr", "Zr", "Zr", "Zr", "Cu", "As", "P", "P", "As", "Cu", "Cu", "As", "As", "In", "In", "In", "In", "In", "In", "P", "P", "P", "P", "P", "P", "In", "In", "In", "In", "In", "In", "As", "As", "As", "As", "As", "As", "In", "In", "In", "In", "In", "In", "P", "P", "P", "P", "P", "P", "In", "In", "In", "In", "In", "In", "As", "As", "As", "As", "As", "As", "In", "In", "In", "In", "In", "In", "P", "P", "P", "P", "P", "P", "In", "In", "In", "In", "In", "In", "As", "As", "As", "As", "As", "As", "In", "In", "In", "In", "In", "In", "P", "P", "P", "P", "P", "P", "In", "In", "In", "In", "In", "In", "Zr", "As", "As", "As", "As", "As", "P", "Zr", "Zr", "Zr", "Zr", "Zr", "Cu", "Cu", "Cu", "Cu", "Cu", "Cu", "Cu", "Cu", "Cu", "Cu", "Cu", "Cu", "Cu", "Cu", "Cu", "Cu", "Cu", "Cu", "Cu", "Cu", "Cu", "Cu", "Cu", "Cu", "Cu", "Zr", "Zr", "Zr", "Zr", "Zr", "Cu", "Cu", "Cu", "Cu", "Cu", "Cu", "Cu", "Cu", "Cu", "Cu", "Cu", "Cu", "Cu", "Cu", "Cu", "Cu", "Cu", "Cu", "Cu", "Cu", "Cu", "Cu", "Cu", "Cu", "Cu", "Zr", "Zr", "Zr", "Zr", "Zr"], "cartesian_positions_angstrom": [[-3.923, -11.458, -16.152], [-6.095, -5.097, -15.96], [-10.326, -7.632, -15.928], [-3.973, -1.309, -16.007], [-6.096, -0.043, -15.997], [-8.19, -1.228, -15.973], [-1.831, -2.524, -15.933], [-6.055, -10.192, -15.887], [-8.151, -3.816, -15.819], [-8.148, -11.497, -15.852], [-3.854, -8.932, -15.84], [-8.223, -8.942, -15.771], [-3.937, -3.812, -15.747], [-8.198, -6.335, -15.69], [-3.913, -6.36, -15.571], [-10.321, -10.482, -14.876], [-6.218, -2.571, -14.866], [-6.014, -7.75, -14.757], [-1.9, -0.092, -14.763], [-10.121, -4.807, -14.614], [-11.988, -12.427, -14.102], [-3.151, -2.255, -13.89], [-4.624, -9.808, -13.619], [-8.133, -7.513, -13.475], [-8.854, -2.196, -13.487], [-7.35, -10.3, -13.448], [-5.19, -0.31, -13.397], [-6.633, -5.109, -13.279], [-10.742, -8.233, -13.266], [-3.587, -4.509, -13.141], [-4.443, -6.663, -13.093], [-5.213, -2.923, -12.9], [-9.787, -10.59, -12.665], [-2.709, -0.341, -12.333], [-5.049, -11.796, -12.332], [-6.147, -8.086, -12.197], [-9.815, -4.386, -12.124], [-7.459, -0.534, -11.866], [-6.434, -2.885, -10.503], [-10.536, -6.706, -10.498], [-6.432, -10.036, -10.463], [-2.098, -2.302, -10.438], [-6.392, -6.092, -10.372], [-10.653, -9.925, -10.351], [-4.294, -2.206, -9.094], [-4.297, -10.542, -9.069], [-4.183, -6.323, -9.033], [-8.515, -10.57, -9.015], [-8.478, -2.179, -8.972], [-8.499, -6.412, -8.933], [-8.489, -8.505, -7.493], [-8.514, -4.286, -7.509], [-4.254, -8.43, -7.548], [-4.232, -4.256, -7.534], [-4.26, -0.024, -7.606], [0.012, 0.029, -7.589], [-10.618, -8.496, -6.001], [-2.124, -4.248, -6.001], [-6.371, -8.496, -6.001], [-6.371, -4.248, -6.001], [-6.371, 0.0, -6.001], [-2.124, 0.0, -6.001], [-10.618, -10.62, -4.453], [-2.124, -6.372, -4.453], [-6.371, -10.62, -4.453], [-6.371, -6.372, -4.453], [-6.371, -2.124, -4.453], [-2.124, -2.124, -4.453], [-8.495, -10.62, -3.0], [-8.495, -6.372, -3.0], [-4.247, -10.62, -3.0], [-4.247, -6.372, -3.0], [-4.247, -2.124, -3.0], [-8.495, -2.124, -3.0], [-8.495, -8.496, -1.547], [-8.495, -4.248, -1.547], [-4.247, -8.496, -1.547], [-4.247, -4.248, -1.547], [-4.247, 0.0, -1.547], [0.0, 0.0, -1.547], [-10.618, -8.496, 0.0], [-2.124, -4.248, 0.0], [-6.371, -8.496, 0.0], [-6.371, -4.248, 0.0], [-6.371, 0.0, 0.0], [-2.124, 0.0, 0.0], [-10.618, -10.62, 1.548], [-2.124, -6.372, 1.548], [-6.371, -10.62, 1.548], [-6.371, -6.372, 1.548], [-6.371, -2.124, 1.548], [-2.124, -2.124, 1.548], [-8.495, -10.62, 3.001], [-8.495, -6.372, 3.001], [-4.247, -10.62, 3.001], [-4.247, -6.372, 3.001], [-4.247, -2.124, 3.001], [-8.495, -2.124, 3.001], [-8.495, -8.496, 4.454], [-8.495, -4.248, 4.454], [-4.247, -8.496, 4.454], [-4.247, -4.248, 4.454], [-4.247, 0.0, 4.454], [0.0, 0.0, 4.454], [-10.618, -8.496, 6.001], [-2.124, -4.248, 6.001], [-6.371, -8.496, 6.001], [-6.371, -4.248, 6.001], [-6.371, 0.0, 6.001], [-2.124, 0.0, 6.001], [-10.615, -10.623, 7.578], [-2.258, -6.399, 7.573], [-6.374, -10.621, 7.516], [-6.446, -6.353, 7.528], [-6.261, -2.128, 7.551], [-1.958, -2.111, 7.477], [-8.58, -6.528, 8.939], [-4.073, -2.066, 8.921], [-8.475, -10.684, 9.019], [-8.368, -2.151, 9.05], [-4.276, -10.654, 9.059], [-4.462, -6.298, 9.21], [-3.229, -4.091, 10.222], [-8.874, -4.37, 10.271], [-4.983, -8.585, 10.412], [-0.591, -0.065, 10.443], [-3.619, -0.018, 10.451], [-8.004, -8.587, 10.452], [-5.105, -5.563, 12.037], [-7.743, -5.664, 12.495], [-11.723, -12.644, 12.576], [-4.237, -2.919, 12.55], [-3.472, -7.766, 12.588], [-8.094, -10.579, 12.718], [-0.93, -2.674, 12.872], [-2.08, -5.108, 13.096], [-2.259, -0.326, 13.162], [-6.584, -8.191, 13.154], [-6.812, -2.645, 13.286], [-10.742, -10.237, 13.354], [-4.373, -11.655, 14.615], [-4.428, -6.607, 14.613], [-6.526, -5.32, 14.616], [-8.589, -6.667, 14.654], [-4.475, -1.534, 14.666], [-4.401, -4.152, 14.636], [-6.504, -10.548, 14.681], [-4.444, -9.164, 14.68], [-2.344, -2.788, 14.725], [-10.709, -7.768, 14.702], [-6.523, -0.243, 14.777], [-8.669, -4.017, 14.766], [-8.647, -11.826, 14.76], [-8.763, -1.428, 14.807], [-8.649, -9.157, 14.784], [-2.266, -5.31, 16.043], [-2.314, -0.263, 16.124], [-6.536, -7.896, 16.087], [-6.581, -2.785, 16.125], [-10.783, -10.49, 16.148], [-7.959, -10.501, 16.636], [-3.73, -7.873, 16.58], [-7.96, -5.326, 16.587], [-3.787, -2.803, 16.594], [-8.022, -0.204, 16.653], [-9.414, -2.768, 17.165], [-5.16, -0.272, 17.134], [-5.135, -10.443, 17.055], [-9.378, -7.868, 17.071], [-5.142, -5.35, 17.027], [-0.931, -0.252, 18.592], [-9.438, -10.445, 18.513], [-5.185, -7.897, 18.479], [-9.435, -5.334, 18.49], [-5.193, -2.798, 18.531], [-3.035, -1.511, 18.565], [-11.531, -11.714, 18.567], [-7.268, -9.164, 18.514], [-3.022, -6.596, 18.513], [-7.271, -4.039, 18.542], [-7.254, -11.765, 18.573], [-11.515, -9.178, 18.517], [-7.266, -6.626, 18.49], [-3.046, -4.073, 18.488], [-7.286, -1.53, 18.59], [-9.434, -2.793, 20.024], [-5.207, -0.297, 20.037], [-5.156, -10.477, 19.992], [-9.425, -7.93, 19.952], [-5.154, -5.315, 19.961], [-2.305, -0.32, 20.565], [-10.877, -10.481, 20.466], [-6.617, -7.86, 20.424], [-2.412, -5.238, 20.424], [-6.566, -2.78, 20.526], [-8.011, -5.323, 20.865], [-3.79, -2.797, 20.916], [-8.03, -0.269, 21.034], [-8.033, -10.497, 20.858], [-3.819, -7.886, 20.878]]}, "structure_relaxed_in_r2scan": {"lattice_angstrom": [[-8.495, 0.0, 0.0], [-4.247, -12.744, 0.0], [2.274, 4.827, 38.302]], "species": ["Cu", "Cu", "Cu", "Cu", "Cu", "Cu", "Cu", "Cu", "Cu", "Cu", "Cu", "Cu", "Cu", "Cu", "Cu", "Cu", "Cu", "Cu", "Cu", "Cu", "Cu", "Cu", "As", "As", "Zr", "Zr", "Zr", "Zr", "Zr", "Cu", "As", "P", "P", "As", "Cu", "Cu", "As", "As", "In", "In", "In", "In", "In", "In", "P", "P", "P", "P", "P", "P", "In", "In", "In", "In", "In", "In", "As", "As", "As", "As", "As", "As", "In", "In", "In", "In", "In", "In", "P", "P", "P", "P", "P", "P", "In", "In", "In", "In", "In", "In", "As", "As", "As", "As", "As", "As", "In", "In", "In", "In", "In", "In", "P", "P", "P", "P", "P", "P", "In", "In", "In", "In", "In", "In", "As", "As", "As", "As", "As", "As", "In", "In", "In", "In", "In", "In", "P", "P", "P", "P", "P", "P", "In", "In", "In", "In", "In", "In", "Zr", "As", "As", "As", "As", "As", "P", "Zr", "Zr", "Zr", "Zr", "Zr", "Cu", "Cu", "Cu", "Cu", "Cu", "Cu", "Cu", "Cu", "Cu", "Cu", "Cu", "Cu", "Cu", "Cu", "Cu", "Cu", "Cu", "Cu", "Cu", "Cu", "Cu", "Cu", "Cu", "Cu", "Cu", "Zr", "Zr", "Zr", "Zr", "Zr", "Cu", "Cu", "Cu", "Cu", "Cu", "Cu", "Cu", "Cu", "Cu", "Cu", "Cu", "Cu", "Cu", "Cu", "Cu", "Cu", "Cu", "Cu", "Cu", "Cu", "Cu", "Cu", "Cu", "Cu", "Cu", "Zr", "Zr", "Zr", "Zr", "Zr"], "cartesian_positions_angstrom": [[-3.91, -11.464, -16.194], [-6.096, -5.116, -15.953], [-10.346, -7.64, -15.967], [-3.985, -1.314, -15.995], [-6.109, -0.04, -16.008], [-8.198, -1.216, -15.985], [-1.837, -2.513, -15.947], [-6.067, -10.202, -15.893], [-8.151, -3.829, -15.822], [-8.146, -11.504, -15.848], [-3.865, -8.935, -15.824], [-8.232, -8.932, -15.795], [-3.922, -3.812, -15.769], [-8.208, -6.33, -15.705], [-3.916, -6.353, -15.556], [-10.307, -10.473, -14.9], [-6.221, -2.561, -14.892], [-6.019, -7.747, -14.742], [-1.904, -0.114, -14.733], [-10.169, -4.753, -14.625], [-12.008, -12.372, -14.11], [-3.09, -2.27, -13.874], [-4.631, -9.832, -13.634], [-8.153, -7.493, -13.491], [-8.753, -2.222, -13.536], [-7.354, -10.266, -13.443], [-5.17, -0.309, -13.455], [-6.602, -5.13, -13.264], [-10.75, -8.258, -13.29], [-3.617, -4.484, -13.141], [-4.411, -6.651, -13.094], [-5.235, -2.892, -12.931], [-9.804, -10.604, -12.694], [-2.738, -0.332, -12.289], [-5.086, -11.804, -12.351], [-6.141, -8.076, -12.186], [-9.798, -4.397, -12.127], [-7.464, -0.526, -11.878], [-6.473, -2.862, -10.54], [-10.518, -6.724, -10.52], [-6.39, -10.064, -10.479], [-2.105, -2.331, -10.459], [-6.378, -6.137, -10.373], [-10.641, -9.937, -10.367], [-4.313, -2.212, -9.104], [-4.274, -10.535, -9.047], [-4.172, -6.33, -9.027], [-8.5, -10.578, -9.032], [-8.494, -2.183, -8.975], [-8.492, -6.402, -8.929], [-8.484, -8.516, -7.51], [-8.518, -4.281, -7.514], [-4.253, -8.428, -7.548], [-4.228, -4.253, -7.546], [-4.262, -0.034, -7.623], [0.016, 0.016, -7.596], [-10.618, -8.496, -6.001], [-2.124, -4.248, -6.001], [-6.371, -8.496, -6.001], [-6.371, -4.248, -6.001], [-6.371, 0.0, -6.001], [-2.124, 0.0, -6.001], [-10.618, -10.62, -4.453], [-2.124, -6.372, -4.453], [-6.371, -10.62, -4.453], [-6.371, -6.372, -4.453], [-6.371, -2.124, -4.453], [-2.124, -2.124, -4.453], [-8.495, -10.62, -3.0], [-8.495, -6.372, -3.0], [-4.247, -10.62, -3.0], [-4.247, -6.372, -3.0], [-4.247, -2.124, -3.0], [-8.495, -2.124, -3.0], [-8.495, -8.496, -1.547], [-8.495, -4.248, -1.547], [-4.247, -8.496, -1.547], [-4.247, -4.248, -1.547], [-4.247, 0.0, -1.547], [0.0, 0.0, -1.547], [-10.618, -8.496, 0.0], [-2.124, -4.248, 0.0], [-6.371, -8.496, 0.0], [-6.371, -4.248, 0.0], [-6.371, 0.0, 0.0], [-2.124, 0.0, 0.0], [-10.618, -10.62, 1.548], [-2.124, -6.372, 1.548], [-6.371, -10.62, 1.548], [-6.371, -6.372, 1.548], [-6.371, -2.124, 1.548], [-2.124, -2.124, 1.548], [-8.495, -10.62, 3.001], [-8.495, -6.372, 3.001], [-4.247, -10.62, 3.001], [-4.247, -6.372, 3.001], [-4.247, -2.124, 3.001], [-8.495, -2.124, 3.001], [-8.495, -8.496, 4.454], [-8.495, -4.248, 4.454], [-4.247, -8.496, 4.454], [-4.247, -4.248, 4.454], [-4.247, 0.0, 4.454], [0.0, 0.0, 4.454], [-10.618, -8.496, 6.001], [-2.124, -4.248, 6.001], [-6.371, -8.496, 6.001], [-6.371, -4.248, 6.001], [-6.371, 0.0, 6.001], [-2.124, 0.0, 6.001], [-10.627, -10.622, 7.597], [-2.266, -6.396, 7.595], [-6.376, -10.62, 7.542], [-6.453, -6.349, 7.555], [-6.285, -2.13, 7.56], [-1.958, -2.109, 7.489], [-8.592, -6.472, 8.955], [-4.089, -2.029, 8.909], [-8.483, -10.615, 9.027], [-8.388, -2.116, 9.057], [-4.281, -10.663, 9.078], [-4.439, -6.28, 9.2], [-3.252, -4.031, 10.216], [-8.875, -4.32, 10.329], [-5.016, -8.579, 10.415], [-0.605, -0.057, 10.524], [-3.684, 0.033, 10.468], [-8.057, -8.51, 10.53], [-5.054, -5.604, 11.957], [-7.687, -5.636, 12.514], [-11.614, -12.732, 12.587], [-4.167, -2.839, 12.604], [-3.489, -7.805, 12.625], [-8.113, -10.605, 12.769], [-0.897, -2.694, 12.857], [-2.124, -5.108, 13.109], [-2.375, -0.384, 13.129], [-6.579, -8.157, 13.158], [-6.767, -2.719, 13.328], [-10.753, -10.271, 13.378], [-4.38, -11.678, 14.598], [-4.436, -6.635, 14.615], [-6.502, -5.346, 14.638], [-8.588, -6.668, 14.648], [-4.497, -1.537, 14.722], [-4.372, -4.195, 14.609], [-6.491, -10.566, 14.679], [-4.446, -9.188, 14.69], [-2.334, -2.782, 14.728], [-10.698, -7.771, 14.715], [-6.523, -0.255, 14.817], [-8.695, -4.023, 14.748], [-8.655, -11.841, 14.788], [-8.775, -1.424, 14.76], [-8.647, -9.155, 14.799], [-2.27, -5.308, 16.028], [-2.322, -0.266, 16.102], [-6.535, -7.888, 16.084], [-6.591, -2.798, 16.114], [-10.776, -10.494, 16.144], [-7.95, -10.506, 16.629], [-3.727, -7.874, 16.573], [-7.965, -5.313, 16.568], [-3.788, -2.836, 16.575], [-8.044, -0.209, 16.644], [-9.421, -2.764, 17.188], [-5.164, -0.269, 17.191], [-5.144, -10.45, 17.086], [-9.384, -7.854, 17.112], [-5.132, -5.378, 17.064], [-0.939, -0.253, 18.572], [-9.446, -10.439, 18.481], [-5.186, -7.908, 18.464], [-9.442, -5.323, 18.456], [-5.194, -2.802, 18.493], [-3.034, -1.518, 18.534], [-11.535, -11.719, 18.553], [-7.267, -9.161, 18.494], [-3.016, -6.607, 18.516], [-7.266, -4.031, 18.512], [-7.25, -11.774, 18.552], [-11.519, -9.183, 18.499], [-7.261, -6.619, 18.462], [-3.052, -4.082, 18.469], [-7.284, -1.535, 18.563], [-9.434, -2.778, 20.029], [-5.195, -0.312, 20.068], [-5.149, -10.482, 19.999], [-9.409, -7.975, 19.942], [-5.151, -5.325, 20.012], [-2.299, -0.334, 20.542], [-10.854, -10.485, 20.446], [-6.61, -7.859, 20.398], [-2.403, -5.223, 20.403], [-6.548, -2.777, 20.49], [-7.994, -5.33, 20.81], [-3.785, -2.815, 20.86], [-8.004, -0.262, 20.974], [-8.016, -10.481, 20.818], [-3.785, -7.909, 20.866]]}}], "notes_on_the_results": {"notes": ["in cells 1, 2, 3 and 4 the two interfaces together are rich in the semiconductor's anions, as the search could choose among a face's endings and add atoms; a real contact with fewer to draw on could have another barrier", "the chemical potentials given are in the middle of the range that the two crystals allow; the search could add or remove atoms at those, as if from a reservoir, and the interface energy includes what that gained; had the two crystals been their only source, with pure elements left over, the same cells would give about 0.9 J/m², or less if those elements reacted in turn", "at electron barriers under 0.10 eV the Fermi level is inside r²SCAN's own conduction band, whose electrons may hold the barrier up", "in 3 of its 4 cells the two crystals have mixed, so the interface isn't abrupt: the barrier there is that of the mixed layer found, and not of the contact's own crystal and face, and the interface energy includes the heat of that reaction, as far as this thin cell and short search let it go"]}, "run_times": ["structure search with the learned potential PET-MAD, 4 runs (172 to 200 atoms): 1,108 to 1,630 s each on 16 vCPUs (AMD EPYC).", "r²SCAN relaxation in our DFT code, 2 runs (172 to 187 atoms): 353 to 524 s each on 16 vCPUs (AMD EPYC).", "r²SCAN single point in our DFT code (187 atoms): 1,260 s on 60 vCPUs (AMD EPYC).", "r²SCAN single point in our DFT code, 3 runs (172 to 200 atoms): 199 to 272 s each on 60 vCPUs (AMD EPYC).", "r²SCAN relaxation in our DFT code, 2 runs (199 to 200 atoms): 406 to 530 s each on 60 vCPUs (AMD EPYC)."]}